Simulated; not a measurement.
{"formula": "Mg4BiSbN", "space_group": "Cmcm", "property": "Mössbauer parameters", "of": {"nucleus": "121Sb"}, "method": {"name": "r²SCAN", "program": "dft", "known_error": "In our tests its isomer shifts missed 16 measured ones by 0.5 mm/s on average, and its quadrupole couplings missed 83 measured ones of various elements, three of them Sb's, by 10% in the median."}, "notes": ["The parameters are for atoms at rest. Velocities are for the γ ray of 37.13 keV. The coupling is eQVzz, for the ground level's tabulated quadrupole moment Q of −543 mb (Stone, IAEA, INDC(NDS)-0833, 2021).", "The isomer shift is against InSb, from the density at the nucleus by a straight line that is fitted to the measured shifts of 16 sites. In our tests that line put InSb itself at +0.47 mm/s, and not at zero. How well it ranks similar crystals hasn't been tested.", "Spin–orbit coupling is left out, which can move the gradients at and beside Bi and Sb. In our tests it moved some heavy elements' by next to nothing, and Bi's in Bi₂Se₃ by over half."], "caution": "Some of these results are doubtful; see the notes after them.", "values": {"sites": {"Sb": {"isomer_shift_mm_per_s": 0.4, "quadrupole_coupling_mm_per_s": 1.43, "Vzz_1e21_V_per_m2": -3.27, "asymmetry": 0.64, "Vzz_axis": "along b (towards a neighbouring Mg)"}}}, "structure": {"cell": {"a": 6.132, "b": 14.767, "c": 6.131}, "sites": [["Mg", "4c", 0, 0.1028, 0.25], ["Mg", "4c", 0, 0.3931, 0.25], ["Mg", "8d", 0.25, 0.25, 0], ["Bi", "4c", 0, 0.5935, 0.25], ["Sb", "4c", 0, 0.9012, 0.25], ["N", "4c", 0, 0.2489, 0.25]], "relaxed_in": "r²SCAN", "starting_structure": "a calculated one from the Alexandria database"}, "ground_state": {"method": "r²SCAN", "program": "dft", "energy_above_hull_meV_per_atom": 90, "magnetic_order": "none"}, "notes_on_the_results": {"notes": ["At Sb, a coarser mesh of k-points changes the quadrupole coupling by 0.13 mm/s.", "By Löwdin's projections, Sb's valence shell holds 1.84 s and 4.67 p electrons, of which the p orbital along the axis of Vzz holds 1.58 electrons, and the two across it 1.54 each on average. These counts move charge from anions to cations, so they compare only between sites with like neighbours, and to about 0.03 electron. In our tests an imbalance of under 0.2 electron followed the gradient poorly. In a few test crystals an s electron was worth about −19 mm/s of shift, and a p electron +1.", "The remaining notes are on the crystal's structure and ground state.", "Spin–orbit coupling takes the ground state's density of states at the Fermi level from 0.39 to 0.23 per eV per atom."]}, "run_times": {"this_property": ["r²SCAN single point with electric field gradients, 2 runs (14 atoms): 10 s (320 k-points) and 13 s (864 k-points) on 16 vCPUs (AMD EPYC).", "r²SCAN single point (14 atoms, 320 k-points): 16 s on 16 vCPUs (AMD EPYC).", "Together these used 10 vCPU-minutes."]}}